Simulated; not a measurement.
{"material": "NiGa on Si(001)", "family": "metallic compounds on silicon and germanium", "design": {"semiconductor": "Si", "face": "(001)", "contact": "NiGa"}, "name": "NiGa on Si(001)", "semiconductor": "Si", "semiconductor_face": "(001)", "contact": "NiGa", "contact_structure": "CsCl type", "contact_space_group": "Pm-3m", "spin": "none, so any magnetic order is left out", "terminating_element": null, "segregated_element": null, "method": "Periodic cells of alternating semiconductor and contact, each with two interfaces and its own orientation of the contact, which takes the strain. The learned potential PET-MAD chose each cell's endings and arrangement. Our DFT code then relaxed all but the semiconductor's middle in r²SCAN (PAW, 480 eV). A barrier joins r²SCAN's Fermi level to the bulk's HSE06 band edges through the electrostatic potential in that middle, with spin–orbit coupling in the valence edge. It and the interface energy are means of the cell's two interfaces. The interface energy is against the bulk semiconductor and the strained contact, whose strain energy is the learned potential's, at the chemical potentials given, and against the pure element for any added atoms. A relaxation has settled once its forces are under 0.12 eV/Å and the next step promises under 0.03 eV, or once they are under 0.35 eV/Å and two steps have gained under 0.03 eV.", "check_against_measurements": {"summary": "This method failed its comparison with measurements on such contacts. Against published barriers of 12 compound contacts on Si and Ge, half of them sputtered nitrides and most with one reading, it was 0.30 eV off (root mean square). The difference between two contacts was 0.36 eV off, which is worse than the 0.26 eV of predicting none, and had the right sign in only 7 of 18 pairs that differ by 0.2 eV or more. Three of the nitrides, including the worst miss, had an amorphous layer at the interface, which the calculation lacks, but it fails without them too. SiGe and interface energies are unchecked. So these values are this method's, and aren't known to be a real contact's.", "properties": {}}, "notes": ["every interface is clean and at 0 K; the search lets the outer 3 to 4 Å of each crystal mix, which for a reactive metal can take up most or all of the contact, as that may be only 11 Å thick", "the search is short and can miss the lowest arrangement, and the barriers have no image lowering or band bending", "the k-mesh is shifted to leave out the zone's centre, so states at a band's very edge aren't sampled; a negative barrier means that the Fermi level lies in the band, and its size is rough", "VASP supplied the band edges' small steps from the k-mesh to the true extrema, and the spin–orbit shift"], "caution": "Some of these results are doubtful; see the notes after them.", "electron_barrier_eV": 0.49, "hole_barrier_eV": 0.63, "hse06_band_gap_eV": 1.12, "interface_energy_J_per_m2": 0.52, "values_are": "means over the cells", "cells_without_a_result": 0, "barrier_standard_error_eV": 0.08, "barrier_standard_error_is": "from the 0.14 eV by which such a contact's cells usually scatter", "chemical_potentials_against_the_elements_eV": {"Si": 0.0, "Ni": -0.36, "Ga": -0.36}, "cells": [{"contact_face": "(100)", "contact_strains_percent": [-5.5, -5.5], "area_angstrom2": 59.2, "formula": "Ga32Ni43Si72", "electron_barrier_eV": 0.41, "hole_barrier_eV": 0.71, "interface_energy_J_per_m2": 0.3, "depth_of_the_deepest_atom_whose_bonding_differs_from_the_bulks_angstrom": 4.2, "k_mesh": [4, 4, 1], "largest_force_eV_per_angstrom": 0.052, "relaxation_settled": true, "thickest_mixed_layer_angstrom": 1.1, "contact_atoms": 75, "contact_atoms_over_3.6_angstrom_from_the_semiconductors": 44, "structure_from_the_learned_potential": {"lattice_angstrom": [[7.693, 0.0, 0.0], [0.0, 7.693, 0.0], [-1.858, 3.838, 38.407]], "species": ["Ni", "Ni", "Ni", "Ni", "Ni", "Ni", "Ni", "Ni", "Ga", "Ga", "Ga", "Ga", "Ga", "Ga", "Ga", "Ga", "Ni", "Ni", "Ni", "Ni", "Ni", "Ni", "Ni", "Ni", "Si", "Si", "Si", "Si", "Ni", "Ni", "Si", "Si", "Si", "Si", "Si", "Si", "Si", "Si", "Si", "Si", "Si", "Si", "Si", "Si", "Si", "Si", "Si", "Si", "Si", "Si", "Si", "Si", "Si", "Si", "Si", "Si", "Si", "Si", "Si", "Si", "Si", "Si", "Si", "Si", "Si", "Si", "Si", "Si", "Si", "Si", "Si", "Si", "Si", "Si", "Si", "Si", "Si", "Si", "Si", "Si", "Si", "Si", "Si", "Si", "Si", "Si", "Si", "Si", "Si", "Si", "Si", "Si", "Si", "Si", "Ni", "Ni", "Ni", "Ni", "Si", "Si", "Si", "Si", "Ni", "Ni", "Ni", "Ni", "Ni", "Ga", "Ga", "Ga", "Ga", "Ga", "Ga", "Ga", "Ga", "Ni", "Ni", "Ni", "Ni", "Ni", "Ni", "Ni", "Ni", "Ga", "Ga", "Ga", "Ga", "Ga", "Ga", "Ga", "Ga", "Ni", "Ni", "Ni", "Ni", "Ni", "Ni", "Ni", "Ni", "Ga", "Ga", "Ga", "Ga", "Ga", "Ga", "Ga", "Ga"], "cartesian_positions_angstrom": [[5.782, 1.927, -14.812], [5.781, 5.773, -14.808], [1.918, 5.772, -14.713], [1.915, 1.926, -14.717], [7.653, 7.694, -14.708], [3.893, 7.692, -14.718], [7.653, 3.852, -14.706], [3.893, 3.854, -14.718], [1.928, 7.696, -13.17], [3.923, 5.774, -13.168], [3.923, 1.927, -13.173], [7.623, 1.927, -13.162], [7.623, 5.774, -13.16], [1.928, 3.849, -13.169], [5.773, 3.85, -13.047], [5.774, 7.698, -13.048], [1.925, 1.926, -11.706], [1.924, 5.774, -11.706], [3.834, 7.7, -11.617], [3.834, 3.851, -11.615], [0.026, 3.854, -11.607], [0.026, 7.701, -11.605], [5.77, 5.776, -11.337], [5.77, 1.929, -11.336], [0.096, 5.778, -10.249], [3.747, 5.778, -10.252], [0.097, 1.934, -10.25], [3.746, 1.93, -10.251], [1.948, 3.849, -9.936], [1.952, 0.003, -9.935], [5.767, 5.771, -8.926], [5.767, 1.925, -8.925], [1.915, 5.774, -8.716], [1.915, 1.928, -8.716], [5.772, 3.848, -7.568], [5.772, 7.694, -7.569], [1.926, 0.005, -7.389], [1.926, 3.851, -7.389], [3.897, 3.847, -6.124], [3.897, 0.001, -6.124], [-0.046, 3.847, -6.124], [-0.046, 0.0, -6.124], [3.846, 5.77, -4.76], [3.846, 1.923, -4.76], [0.0, 5.77, -4.76], [0.0, 1.923, -4.76], [5.77, 1.923, -3.4], [5.77, 5.77, -3.4], [1.923, 1.923, -3.4], [1.923, 5.77, -3.4], [5.77, 3.846, -2.04], [5.77, 7.693, -2.04], [1.923, 3.846, -2.04], [1.923, 7.693, -2.04], [0.0, 0.0, -0.68], [0.0, 3.846, -0.68], [3.846, 0.0, -0.68], [3.846, 3.846, -0.68], [0.0, 1.923, 0.68], [0.0, 5.77, 0.68], [3.846, 1.923, 0.68], [3.846, 5.77, 0.68], [1.923, 5.77, 2.04], [1.923, 1.923, 2.04], [5.77, 5.77, 2.04], [5.77, 1.923, 2.04], [1.923, 7.693, 3.4], [1.923, 3.846, 3.4], [5.77, 7.693, 3.4], [5.77, 3.846, 3.4], [3.846, 3.846, 4.76], [3.846, 0.0, 4.76], [0.0, 3.846, 4.76], [0.0, 0.0, 4.76], [3.842, 5.769, 6.127], [3.846, 1.923, 6.135], [7.692, 5.769, 6.115], [7.694, 1.923, 6.119], [5.775, 5.765, 7.47], [5.783, 1.919, 7.484], [1.91, 5.765, 7.493], [1.911, 1.919, 7.502], [5.792, 7.679, 8.842], [5.793, 3.849, 8.842], [1.901, 7.683, 8.875], [1.901, 3.846, 8.876], [3.863, 3.844, 10.163], [3.862, 7.684, 10.163], [7.681, 7.658, 10.26], [7.681, 3.872, 10.261], [7.008, 1.915, 11.508], [4.541, 1.915, 11.541], [4.54, 5.761, 11.556], [6.99, 5.761, 11.644], [3.558, 7.684, 12.39], [3.558, 3.835, 12.391], [0.212, 7.622, 12.623], [0.209, 3.895, 12.626], [1.844, 5.76, 13.023], [1.844, 1.915, 13.028], [5.643, 3.86, 13.476], [5.643, 7.654, 13.478], [6.947, 1.909, 13.836], [4.212, 5.759, 13.938], [4.212, 1.911, 13.959], [2.079, 7.686, 14.31], [2.079, 3.835, 14.31], [-0.013, 3.806, 15.504], [-0.012, 0.022, 15.508], [5.881, 5.761, 15.658], [1.995, 5.76, 15.716], [3.989, 7.672, 15.745], [3.99, 3.848, 15.744], [2.031, 1.914, 15.749], [5.787, 1.914, 15.888], [1.942, 3.845, 17.175], [1.943, 7.676, 17.177], [0.03, 5.762, 17.201], [0.062, 1.916, 17.305], [5.856, 7.655, 17.368], [5.858, 3.868, 17.367], [3.942, 5.76, 17.363], [3.917, 1.915, 17.432], [5.855, 5.761, 18.924], [3.873, 3.853, 18.901], [5.86, 1.915, 18.912], [3.873, 7.669, 18.9], [1.963, 5.761, 18.836], [0.103, 3.854, 18.868], [1.967, 1.915, 18.871], [0.103, 7.67, 18.868], [3.884, 5.762, 20.481], [1.965, 3.849, 20.516], [3.895, 1.916, 20.455], [1.965, 7.677, 20.516], [0.09, 5.763, 20.511], [5.863, 3.841, 20.45], [0.086, 1.916, 20.486], [5.863, 7.684, 20.448], [5.847, 5.764, 22.059], [3.926, 3.836, 22.044], [5.848, 1.916, 22.057], [3.927, 7.691, 22.044], [1.979, 5.764, 22.099], [0.055, 3.836, 22.113], [1.98, 1.917, 22.082], [0.055, 7.691, 22.113]]}, "structure_relaxed_in_r2scan": {"lattice_angstrom": [[7.693, 0.0, 0.0], [0.0, 7.693, 0.0], [-1.879, 3.834, 38.433]], "species": ["Ni", "Ni", "Ni", "Ni", "Ni", "Ni", "Ni", "Ni", "Ga", "Ga", "Ga", "Ga", "Ga", "Ga", "Ga", "Ga", "Ni", "Ni", "Ni", "Ni", "Ni", "Ni", "Ni", "Ni", "Si", "Si", "Si", "Si", "Ni", "Ni", "Si", "Si", "Si", "Si", "Si", "Si", "Si", "Si", "Si", "Si", "Si", "Si", "Si", "Si", "Si", "Si", "Si", "Si", "Si", "Si", "Si", "Si", "Si", "Si", "Si", "Si", "Si", "Si", "Si", "Si", "Si", "Si", "Si", "Si", "Si", "Si", "Si", "Si", "Si", "Si", "Si", "Si", "Si", "Si", "Si", "Si", "Si", "Si", "Si", "Si", "Si", "Si", "Si", "Si", "Si", "Si", "Si", "Si", "Si", "Si", "Si", "Si", "Si", "Si", "Ni", "Ni", "Ni", "Ni", "Si", "Si", "Si", "Si", "Ni", "Ni", "Ni", "Ni", "Ni", "Ga", "Ga", "Ga", "Ga", "Ga", "Ga", "Ga", "Ga", "Ni", "Ni", "Ni", "Ni", "Ni", "Ni", "Ni", "Ni", "Ga", "Ga", "Ga", "Ga", "Ga", "Ga", "Ga", "Ga", "Ni", "Ni", "Ni", "Ni", "Ni", "Ni", "Ni", "Ni", "Ga", "Ga", "Ga", "Ga", "Ga", "Ga", "Ga", "Ga"], "cartesian_positions_angstrom": [[5.784, 1.927, -14.843], [5.784, 5.774, -14.833], [1.927, 5.774, -14.7], [1.922, 1.927, -14.713], [7.662, 7.694, -14.704], [3.895, 7.691, -14.736], [7.662, 3.854, -14.704], [3.895, 3.856, -14.736], [1.934, 7.7, -13.171], [3.936, 5.774, -13.183], [3.935, 1.927, -13.188], [7.615, 1.927, -13.168], [7.616, 5.774, -13.165], [1.935, 3.849, -13.171], [5.771, 3.848, -13.044], [5.771, 7.7, -13.044], [1.93, 1.928, -11.707], [1.932, 5.774, -11.707], [3.824, 7.697, -11.591], [3.823, 3.85, -11.59], [0.035, 3.85, -11.606], [0.035, 7.697, -11.605], [5.766, 5.774, -11.332], [5.764, 1.927, -11.328], [0.106, 5.774, -10.257], [3.735, 5.774, -10.242], [0.106, 1.928, -10.259], [3.735, 1.927, -10.243], [1.934, 3.852, -9.903], [1.935, 0.003, -9.903], [5.766, 5.772, -8.937], [5.767, 1.926, -8.937], [1.906, 5.773, -8.708], [1.908, 1.927, -8.709], [5.769, 3.849, -7.571], [5.769, 7.695, -7.572], [1.924, 0.003, -7.388], [1.924, 3.85, -7.388], [3.897, 3.847, -6.126], [3.897, 0.0, -6.126], [-0.05, 3.847, -6.127], [-0.05, 0.0, -6.127], [3.846, 5.77, -4.76], [3.846, 1.923, -4.76], [0.0, 5.77, -4.76], [0.0, 1.923, -4.76], [5.77, 1.923, -3.4], [5.77, 5.77, -3.4], [1.923, 1.923, -3.4], [1.923, 5.77, -3.4], [5.77, 3.846, -2.04], [5.77, 7.693, -2.04], [1.923, 3.846, -2.04], [1.923, 7.693, -2.04], [0.0, 0.0, -0.68], [0.0, 3.846, -0.68], [3.846, 0.0, -0.68], [3.846, 3.846, -0.68], [0.0, 1.923, 0.68], [0.0, 5.77, 0.68], [3.846, 1.923, 0.68], [3.846, 5.77, 0.68], [1.923, 5.77, 2.04], [1.923, 1.923, 2.04], [5.77, 5.77, 2.04], [5.77, 1.923, 2.04], [1.923, 7.693, 3.4], [1.923, 3.846, 3.4], [5.77, 7.693, 3.4], [5.77, 3.846, 3.4], [3.846, 3.846, 4.76], [3.846, 0.0, 4.76], [0.0, 3.846, 4.76], [0.0, 0.0, 4.76], [3.847, 5.769, 6.127], [3.849, 1.923, 6.135], [7.696, 5.769, 6.12], [7.698, 1.923, 6.124], [5.778, 5.766, 7.481], [5.784, 1.919, 7.492], [1.921, 5.766, 7.491], [1.919, 1.92, 7.503], [5.8, 7.682, 8.85], [5.801, 3.849, 8.851], [1.918, 7.682, 8.872], [1.918, 3.85, 8.872], [3.87, 3.845, 10.179], [3.87, 7.681, 10.179], [7.697, 7.662, 10.249], [7.697, 3.863, 10.25], [6.987, 1.915, 11.525], [4.538, 1.915, 11.524], [4.537, 5.762, 11.562], [6.986, 5.762, 11.639], [3.521, 7.699, 12.415], [3.521, 3.823, 12.415], [0.246, 7.645, 12.546], [0.244, 3.876, 12.548], [1.848, 5.762, 13.057], [1.872, 1.915, 13.045], [5.674, 3.856, 13.534], [5.674, 7.665, 13.535], [7.099, 1.912, 13.881], [4.216, 5.761, 13.918], [4.254, 1.915, 13.94], [2.025, 7.698, 14.318], [2.026, 3.826, 14.318], [-0.023, 3.809, 15.55], [-0.023, 0.02, 15.553], [5.869, 5.761, 15.634], [1.98, 5.762, 15.713], [3.957, 7.689, 15.752], [3.957, 3.833, 15.752], [2.01, 1.915, 15.771], [5.771, 1.914, 15.864], [1.921, 3.852, 17.19], [1.922, 7.67, 17.191], [0.003, 5.761, 17.186], [0.025, 1.915, 17.312], [5.852, 7.654, 17.378], [5.852, 3.868, 17.377], [3.946, 5.761, 17.3], [3.92, 1.915, 17.428], [5.837, 5.761, 18.917], [3.861, 3.86, 18.905], [5.84, 1.915, 18.923], [3.86, 7.662, 18.906], [1.965, 5.761, 18.83], [0.097, 3.859, 18.876], [1.962, 1.915, 18.872], [0.097, 7.664, 18.875], [3.884, 5.761, 20.501], [1.95, 3.855, 20.526], [3.894, 1.915, 20.452], [1.95, 7.667, 20.526], [0.068, 5.761, 20.52], [5.864, 3.848, 20.445], [0.067, 1.915, 20.474], [5.864, 7.674, 20.444], [5.837, 5.762, 22.079], [3.921, 3.829, 22.053], [5.84, 1.915, 22.067], [3.922, 7.693, 22.053], [1.962, 5.762, 22.105], [0.039, 3.829, 22.117], [1.964, 1.915, 22.079], [0.039, 7.694, 22.116]]}}, {"contact_face": "(100)", "contact_strains_percent": [-0.4, -0.4], "area_angstrom2": 74.0, "formula": "Ga36Ni49Si86", "electron_barrier_eV": 0.56, "hole_barrier_eV": 0.56, "interface_energy_J_per_m2": 0.62, "depth_of_the_deepest_atom_whose_bonding_differs_from_the_bulks_angstrom": 4.1, "k_mesh": [4, 4, 1], "largest_force_eV_per_angstrom": 0.058, "relaxation_settled": true, "thickest_mixed_layer_angstrom": 1.6, "contact_atoms": 85, "contact_atoms_over_3.6_angstrom_from_the_semiconductors": 46, "structure_from_the_learned_potential": {"lattice_angstrom": [[3.846, 7.693, 0.0], [-7.693, 3.846, 0.0], [-0.196, 0.713, 36.16]], "species": ["Ni", "Ni", "Ni", "Ni", "Ni", "Ni", "Ni", "Ni", "Ni", "Ga", "Ga", "Ga", "Ga", "Ga", "Ga", "Ga", "Ga", "Ga", "Ni", "Ni", "Ni", "Ni", "Ni", "Si", "Si", "Si", "Ni", "Ni", "Ni", "Ni", "Si", "Ni", "Si", "Si", "Ni", "Si", "Si", "Si", "Si", "Si", "Si", "Si", "Si", "Si", "Si", "Si", "Si", "Si", "Si", "Si", "Si", "Si", "Si", "Si", "Si", "Si", "Si", "Si", "Si", "Si", "Si", "Si", "Si", "Si", "Si", "Si", "Si", "Si", "Si", "Si", "Si", "Si", "Si", "Si", "Si", "Si", "Si", "Si", "Si", "Si", "Si", "Si", "Si", "Si", "Si", "Si", "Si", "Si", "Si", "Si", "Si", "Si", "Si", "Si", "Si", "Si", "Si", "Si", "Si", "Si", "Si", "Si", "Si", "Si", "Si", "Si", "Si", "Ni", "Ni", "Si", "Si", "Si", "Si", "Ni", "Ni", "Ni", "Si", "Si", "Si", "Si", "Ni", "Ni", "Ni", "Ni", "Ni", "Ni", "Ga", "Ga", "Ga", "Ga", "Ga", "Ga", "Ga", "Ga", "Ga", "Ni", "Ni", "Ni", "Ni", "Ni", "Ni", "Ni", "Ni", "Ni", "Ga", "Ga", "Ga", "Ga", "Ga", "Ga", "Ga", "Ga", "Ga", "Ni", "Ni", "Ni", "Ni", "Ni", "Ni", "Ni", "Ni", "Ni", "Ga", "Ga", "Ga", "Ga", "Ga", "Ga", "Ga", "Ga", "Ga"], "cartesian_positions_angstrom": [[-2.13, 3.184, -15.356], [-0.751, 5.667, -15.367], [1.844, 4.394, -15.345], [3.102, 6.867, -15.28], [-4.676, 4.336, -15.284], [-2.116, 9.534, -15.164], [0.606, 1.641, -15.204], [0.398, 8.064, -15.157], [-3.442, 7.009, -15.051], [-0.031, 3.731, -14.064], [-1.511, 1.109, -13.97], [-4.026, 2.395, -13.8], [-2.695, 5.11, -13.814], [1.121, 6.173, -13.705], [-4.092, 8.921, -13.62], [-1.421, 7.564, -13.601], [-5.326, 6.167, -13.576], [-6.51, 3.62, -13.513], [-1.944, 3.22, -12.835], [0.176, 1.802, -12.446], [-3.321, 6.909, -12.361], [0.452, 8.002, -12.115], [-1.805, 9.436, -11.751], [2.662, 7.808, -11.587], [-0.018, 3.96, -11.502], [-3.785, 3.327, -11.446], [1.739, 5.694, -11.36], [-5.68, 6.903, -11.16], [-5.8, 4.276, -11.21], [-1.911, 5.005, -11.05], [-3.975, 8.473, -11.016], [-1.928, 2.188, -10.772], [-3.956, 5.649, -10.461], [-0.128, 6.42, -10.294], [-3.788, 10.438, -10.161], [0.131, 1.494, -10.06], [-0.051, 8.904, -10.043], [1.996, 5.862, -8.996], [-2.045, 9.618, -8.982], [-2.011, 5.738, -8.895], [-5.661, 5.792, -8.804], [-1.907, 1.889, -8.62], [-2.007, 7.703, -7.56], [1.936, 3.943, -7.552], [-5.711, 3.806, -7.507], [1.94, 7.625, -7.427], [-1.91, 3.888, -7.426], [-0.053, 7.681, -6.152], [-3.836, 3.847, -6.094], [-3.872, 7.701, -6.133], [-7.649, 3.833, -6.12], [0.041, 3.862, -6.13], [0.0, 9.616, -4.76], [-3.846, 5.77, -4.76], [-3.846, 9.616, -4.76], [0.0, 1.923, -4.76], [0.0, 5.77, -4.76], [1.923, 5.77, -3.4], [-1.923, 1.923, -3.4], [-1.923, 5.77, -3.4], [-1.923, 9.616, -3.4], [-5.77, 5.77, -3.4], [1.923, 7.693, -2.04], [-1.923, 3.846, -2.04], [-1.923, 7.693, -2.04], [-5.77, 3.846, -2.04], [-5.77, 7.693, -2.04], [-3.846, 7.693, -0.68], [-7.693, 3.846, -0.68], [0.0, 3.846, -0.68], [0.0, 7.693, -0.68], [-3.846, 3.846, -0.68], [-3.846, 9.616, 0.68], [0.0, 1.923, 0.68], [0.0, 5.77, 0.68], [0.0, 9.616, 0.68], [-3.846, 5.77, 0.68], [-1.923, 5.77, 2.04], [-1.923, 9.616, 2.04], [-5.77, 5.77, 2.04], [1.923, 5.77, 2.04], [-1.923, 1.923, 2.04], [-1.923, 7.693, 3.4], [-5.77, 3.846, 3.4], [-5.77, 7.693, 3.4], [1.923, 7.693, 3.4], [-1.923, 3.846, 3.4], [0.0, 3.846, 4.76], [0.0, 7.693, 4.76], [-3.846, 3.846, 4.76], [-3.846, 7.693, 4.76], [-3.846, 11.539, 4.76], [0.018, 5.749, 6.169], [-0.012, 9.617, 6.133], [-3.792, 5.745, 6.119], [-3.865, 9.632, 6.113], [-0.039, 1.944, 6.124], [-5.76, 5.908, 7.377], [-1.945, 9.62, 7.462], [-1.902, 5.81, 7.542], [1.95, 5.669, 7.526], [-1.963, 1.873, 7.519], [-5.756, 4.046, 8.699], [1.797, 7.601, 8.83], [-5.106, 7.639, 8.853], [-2.631, 7.686, 8.861], [-1.883, 3.406, 9.309], [-2.247, 9.797, 9.724], [-1.881, 5.589, 9.794], [-3.91, 11.372, 10.018], [-3.948, 4.406, 10.107], [0.704, 7.442, 10.963], [-0.182, 4.053, 10.986], [-1.594, 1.853, 11.051], [-5.528, 7.234, 11.061], [-1.66, 8.022, 11.082], [-4.001, 2.144, 11.158], [-3.993, 9.072, 11.154], [0.713, 1.638, 11.351], [-3.297, 6.473, 11.351], [-2.518, 3.929, 12.01], [1.518, 5.482, 12.046], [-0.943, 6.01, 12.14], [-4.867, 5.03, 12.227], [3.007, 7.547, 12.224], [-2.252, 10.26, 12.256], [-1.638, 1.895, 13.498], [-1.62, 8.199, 13.534], [-5.493, 7.078, 13.562], [-4.174, 3.121, 13.7], [-0.333, 4.368, 13.715], [0.925, 7.037, 13.718], [-4.203, 9.536, 13.746], [-2.893, 5.675, 13.768], [-6.738, 4.428, 13.764], [2.826, 7.733, 15.108], [-0.983, 6.379, 15.12], [-4.849, 5.158, 15.115], [-2.213, 10.086, 15.102], [0.311, 8.914, 15.138], [-2.248, 3.682, 15.145], [0.271, 2.527, 15.163], [-3.558, 7.628, 15.148], [1.572, 5.03, 15.178], [-4.192, 3.162, 16.559], [-1.636, 1.862, 16.621], [-6.741, 4.405, 16.543], [-1.61, 8.254, 16.566], [0.942, 6.985, 16.581], [-4.189, 9.592, 16.544], [-2.895, 5.675, 16.572], [-0.372, 4.442, 16.604], [-5.48, 6.985, 16.589], [0.271, 8.919, 18.023], [2.882, 7.635, 18.018], [-2.253, 10.185, 17.982], [-1.006, 6.372, 18.041], [1.603, 5.063, 18.02], [-3.543, 7.645, 17.951], [-2.303, 3.785, 18.1], [0.308, 2.48, 18.011], [-4.83, 5.058, 18.017], [-4.228, 3.096, 19.498], [-1.63, 1.852, 19.497], [-6.744, 4.394, 19.443], [-1.696, 8.303, 19.515], [0.965, 7.015, 19.435], [-4.138, 9.533, 19.448], [-2.957, 5.802, 19.478], [-0.315, 4.388, 19.431], [-5.446, 6.991, 19.486]]}, "structure_relaxed_in_r2scan": {"lattice_angstrom": [[3.846, 7.693, 0.0], [-7.693, 3.846, 0.0], [-0.19, 0.708, 36.173]], "species": ["Ni", "Ni", "Ni", "Ni", "Ni", "Ni", "Ni", "Ni", "Ni", "Ga", "Ga", "Ga", "Ga", "Ga", "Ga", "Ga", "Ga", "Ga", "Ni", "Ni", "Ni", "Ni", "Ni", "Si", "Si", "Si", "Ni", "Ni", "Ni", "Ni", "Si", "Ni", "Si", "Si", "Ni", "Si", "Si", "Si", "Si", "Si", "Si", "Si", "Si", "Si", "Si", "Si", "Si", "Si", "Si", "Si", "Si", "Si", "Si", "Si", "Si", "Si", "Si", "Si", "Si", "Si", "Si", "Si", "Si", "Si", "Si", "Si", "Si", "Si", "Si", "Si", "Si", "Si", "Si", "Si", "Si", "Si", "Si", "Si", "Si", "Si", "Si", "Si", "Si", "Si", "Si", "Si", "Si", "Si", "Si", "Si", "Si", "Si", "Si", "Si", "Si", "Si", "Si", "Si", "Si", "Si", "Si", "Si", "Si", "Si", "Si", "Si", "Si", "Ni", "Ni", "Si", "Si", "Si", "Si", "Ni", "Ni", "Ni", "Si", "Si", "Si", "Si", "Ni", "Ni", "Ni", "Ni", "Ni", "Ni", "Ga", "Ga", "Ga", "Ga", "Ga", "Ga", "Ga", "Ga", "Ga", "Ni", "Ni", "Ni", "Ni", "Ni", "Ni", "Ni", "Ni", "Ni", "Ga", "Ga", "Ga", "Ga", "Ga", "Ga", "Ga", "Ga", "Ga", "Ni", "Ni", "Ni", "Ni", "Ni", "Ni", "Ni", "Ni", "Ni", "Ga", "Ga", "Ga", "Ga", "Ga", "Ga", "Ga", "Ga", "Ga"], "cartesian_positions_angstrom": [[-2.118, 3.211, -15.376], [-0.757, 5.642, -15.35], [1.841, 4.405, -15.345], [3.114, 6.869, -15.255], [-4.674, 4.355, -15.284], [-2.1, 9.52, -15.181], [0.596, 1.649, -15.205], [0.362, 8.034, -15.097], [-3.457, 7.017, -15.043], [-0.012, 3.728, -14.04], [-1.543, 1.126, -13.981], [-4.021, 2.405, -13.814], [-2.698, 5.128, -13.828], [1.122, 6.163, -13.699], [-4.079, 8.905, -13.653], [-1.448, 7.588, -13.568], [-5.325, 6.146, -13.575], [-6.507, 3.607, -13.555], [-1.953, 3.249, -12.837], [0.156, 1.766, -12.491], [-3.348, 6.899, -12.336], [0.449, 7.937, -12.072], [-1.78, 9.44, -11.664], [2.666, 7.785, -11.587], [-0.052, 3.894, -11.445], [-3.784, 3.3, -11.448], [1.714, 5.658, -11.347], [-5.692, 6.839, -11.129], [-5.824, 4.26, -11.268], [-1.923, 5.011, -11.03], [-4.005, 8.476, -11.037], [-1.885, 2.184, -10.787], [-3.984, 5.572, -10.465], [-0.134, 6.408, -10.274], [-3.799, 10.415, -10.157], [0.166, 1.489, -10.068], [-0.028, 8.894, -10.025], [1.972, 5.858, -8.988], [-2.028, 9.647, -8.981], [-2.038, 5.734, -8.876], [-5.654, 5.833, -8.777], [-1.896, 1.903, -8.625], [-2.017, 7.721, -7.568], [1.932, 3.963, -7.53], [-5.696, 3.828, -7.51], [1.95, 7.63, -7.434], [-1.914, 3.892, -7.418], [-0.051, 7.684, -6.161], [-3.837, 3.846, -6.085], [-3.87, 7.704, -6.124], [-7.637, 3.836, -6.123], [0.036, 3.862, -6.121], [0.0, 9.616, -4.76], [-3.846, 5.77, -4.76], [-3.846, 9.616, -4.76], [0.0, 1.923, -4.76], [0.0, 5.77, -4.76], [1.923, 5.77, -3.4], [-1.923, 1.923, -3.4], [-1.923, 5.77, -3.4], [-1.923, 9.616, -3.4], [-5.77, 5.77, -3.4], [1.923, 7.693, -2.04], [-1.923, 3.846, -2.04], [-1.923, 7.693, -2.04], [-5.77, 3.846, -2.04], [-5.77, 7.693, -2.04], [-3.846, 7.693, -0.68], [-7.693, 3.846, -0.68], [0.0, 3.846, -0.68], [0.0, 7.693, -0.68], [-3.846, 3.846, -0.68], [-3.846, 9.616, 0.68], [0.0, 1.923, 0.68], [0.0, 5.77, 0.68], [0.0, 9.616, 0.68], [-3.846, 5.77, 0.68], [-1.923, 5.77, 2.04], [-1.923, 9.616, 2.04], [-5.77, 5.77, 2.04], [1.923, 5.77, 2.04], [-1.923, 1.923, 2.04], [-1.923, 7.693, 3.4], [-5.77, 3.846, 3.4], [-5.77, 7.693, 3.4], [1.923, 7.693, 3.4], [-1.923, 3.846, 3.4], [0.0, 3.846, 4.76], [0.0, 7.693, 4.76], [-3.846, 3.846, 4.76], [-3.846, 7.693, 4.76], [-3.846, 11.539, 4.76], [0.017, 5.746, 6.154], [-0.016, 9.622, 6.13], [-3.806, 5.746, 6.11], [-3.865, 9.63, 6.109], [-0.057, 1.94, 6.121], [-5.777, 5.895, 7.365], [-1.946, 9.619, 7.453], [-1.906, 5.88, 7.511], [1.944, 5.631, 7.508], [-1.978, 1.848, 7.528], [-5.754, 4.067, 8.727], [1.793, 7.555, 8.797], [-5.094, 7.614, 8.842], [-2.645, 7.694, 8.837], [-1.913, 3.325, 9.38], [-2.282, 9.804, 9.7], [-1.898, 5.519, 9.763], [-3.935, 11.373, 10.013], [-3.947, 4.451, 10.114], [0.698, 7.478, 10.936], [-0.175, 4.073, 11.0], [-1.56, 1.86, 11.093], [-5.524, 7.263, 11.059], [-1.636, 8.039, 11.066], [-3.981, 2.177, 11.092], [-3.969, 9.098, 11.171], [0.724, 1.653, 11.33], [-3.261, 6.476, 11.349], [-2.539, 3.938, 12.0], [1.526, 5.526, 12.027], [-0.936, 6.016, 12.138], [-4.871, 5.057, 12.224], [3.066, 7.557, 12.243], [-2.205, 10.253, 12.28], [-1.617, 1.916, 13.529], [-1.624, 8.204, 13.536], [-5.47, 7.088, 13.575], [-4.147, 3.131, 13.706], [-0.335, 4.385, 13.733], [0.932, 7.038, 13.716], [-4.178, 9.538, 13.751], [-2.895, 5.679, 13.777], [-6.709, 4.431, 13.765], [2.831, 7.74, 15.066], [-0.976, 6.384, 15.114], [-4.853, 5.168, 15.125], [-2.187, 10.082, 15.109], [0.325, 8.912, 15.135], [-2.239, 3.692, 15.18], [0.296, 2.54, 15.16], [-3.542, 7.64, 15.153], [1.586, 5.045, 15.178], [-4.19, 3.167, 16.569], [-1.614, 1.856, 16.622], [-6.745, 4.39, 16.546], [-1.601, 8.253, 16.569], [0.961, 6.986, 16.586], [-4.179, 9.615, 16.556], [-2.89, 5.679, 16.581], [-0.362, 4.45, 16.619], [-5.468, 6.999, 16.595], [0.279, 8.916, 18.006], [2.877, 7.644, 18.053], [-2.232, 10.171, 18.004], [-0.989, 6.382, 18.054], [1.608, 5.074, 18.026], [-3.535, 7.649, 17.933], [-2.303, 3.786, 18.096], [0.335, 2.463, 18.014], [-4.837, 5.056, 18.028], [-4.21, 3.088, 19.512], [-1.635, 1.857, 19.505], [-6.738, 4.388, 19.463], [-1.691, 8.286, 19.539], [0.966, 7.023, 19.462], [-4.132, 9.525, 19.458], [-2.956, 5.811, 19.474], [-0.305, 4.381, 19.436], [-5.442, 7.004, 19.494]]}}, {"contact_face": "(100)", "contact_strains_percent": [-5.5, -5.5], "area_angstrom2": 74.0, "formula": "Ga40Ni53Si85", "electron_barrier_eV": 0.49, "hole_barrier_eV": 0.63, "interface_energy_J_per_m2": 0.65, "depth_of_the_deepest_atom_whose_bonding_differs_from_the_bulks_angstrom": 4.0, "k_mesh": [4, 4, 1], "largest_force_eV_per_angstrom": 0.075, "relaxation_settled": true, "thickest_mixed_layer_angstrom": 1.9, "contact_atoms": 93, "contact_atoms_over_3.6_angstrom_from_the_semiconductors": 52, "structure_from_the_learned_potential": {"lattice_angstrom": [[3.846, 7.693, 0.0], [-7.693, 3.846, 0.0], [3.76, 1.9, 37.026]], "species": ["Ni", "Ni", "Ni", "Ni", "Ni", "Ni", "Ni", "Ni", "Ni", "Ni", "Ga", "Ga", "Ga", "Ni", "Ga", "Ga", "Ga", "Ga", "Ga", "Ga", "Ni", "Ni", "Ni", "Ni", "Ni", "Si", "Ni", "Ni", "Ga", "Ni", "Si", "Si", "Si", "Si", "Ni", "Ni", "Si", "Si", "Si", "Si", "Si", "Si", "Si", "Si", "Si", "Si", "Si", "Si", "Si", "Si", "Si", "Si", "Si", "Si", "Si", "Si", "Si", "Si", "Si", "Si", "Si", "Si", "Si", "Si", "Si", "Si", "Si", "Si", "Si", "Si", "Si", "Si", "Si", "Si", "Si", "Si", "Si", "Si", "Si", "Si", "Si", "Si", "Si", "Si", "Si", "Si", "Si", "Si", "Si", "Si", "Si", "Si", "Si", "Si", "Si", "Si", "Si", "Si", "Si", "Si", "Si", "Si", "Si", "Si", "Si", "Si", "Si", "Si", "Si", "Si", "Ni", "Si", "Ni", "Ni", "Ni", "Si", "Si", "Ga", "Si", "Si", "Ni", "Si", "Ni", "Ni", "Ni", "Ni", "Ni", "Ni", "Ga", "Ga", "Ga", "Ga", "Ga", "Ni", "Ga", "Ga", "Ga", "Ga", "Ni", "Ni", "Ni", "Ni", "Ni", "Ni", "Ni", "Ni", "Ni", "Ni", "Ga", "Ga", "Ga", "Ga", "Ga", "Ga", "Ga", "Ga", "Ga", "Ga", "Ni", "Ni", "Ni", "Ni", "Ni", "Ni", "Ni", "Ni", "Ni", "Ni", "Ga", "Ga", "Ga", "Ga", "Ga", "Ga", "Ga", "Ga", "Ga", "Ga"], "cartesian_positions_angstrom": [[-1.825, 1.293, -14.942], [-6.788, 4.746, -14.894], [1.658, 6.181, -14.848], [-3.324, 9.738, -14.808], [-1.377, 3.986, -14.676], [-4.115, 4.326, -14.676], [1.264, 3.602, -14.703], [-1.013, 6.691, -14.684], [-0.724, 9.289, -14.679], [-3.693, 7.178, -14.529], [-2.967, 2.689, -13.27], [-5.35, 5.925, -13.207], [0.715, 7.753, -13.261], [3.157, 7.443, -13.263], [-0.263, 2.209, -13.224], [-2.445, 5.594, -13.114], [-5.832, 3.272, -13.158], [0.176, 5.117, -13.062], [-4.832, 8.846, -12.997], [-2.087, 8.302, -12.752], [-3.961, 4.353, -11.881], [-3.88, 7.035, -11.779], [-1.42, 3.757, -11.756], [-1.748, 1.247, -11.446], [1.621, 6.408, -11.294], [-3.723, 11.358, -11.185], [-1.606, 10.071, -10.914], [-5.921, 5.201, -10.868], [-0.088, 7.985, -10.704], [-3.925, 9.238, -10.529], [-3.272, 2.782, -10.49], [0.024, 5.03, -10.439], [-0.021, 2.507, -10.345], [-3.709, 5.698, -10.028], [-2.245, 7.633, -9.893], [-5.779, 7.652, -9.91], [2.282, 5.86, -8.995], [-1.645, 5.675, -8.878], [-1.769, 2.009, -8.841], [-2.437, 9.658, -8.861], [-5.641, 5.674, -8.678], [1.928, 7.707, -7.557], [-1.919, 7.689, -7.544], [1.955, 3.888, -7.511], [-1.898, 3.866, -7.411], [-5.855, 3.759, -7.407], [0.003, 7.706, -6.176], [-3.868, 3.834, -6.122], [-3.824, 7.681, -6.14], [-7.757, 3.852, -6.084], [0.045, 3.856, -6.113], [0.0, 9.616, -4.76], [-3.846, 5.77, -4.76], [-3.846, 9.616, -4.76], [0.0, 1.923, -4.76], [0.0, 5.77, -4.76], [1.923, 5.77, -3.4], [-1.923, 1.923, -3.4], [-1.923, 5.77, -3.4], [-1.923, 9.616, -3.4], [-5.77, 5.77, -3.4], [1.923, 7.693, -2.04], [-1.923, 3.846, -2.04], [-1.923, 7.693, -2.04], [-5.77, 3.846, -2.04], [-5.77, 7.693, -2.04], [-3.846, 7.693, -0.68], [-7.693, 3.846, -0.68], [0.0, 3.846, -0.68], [0.0, 7.693, -0.68], [-3.846, 3.846, -0.68], [-3.846, 9.616, 0.68], [0.0, 1.923, 0.68], [0.0, 5.77, 0.68], [0.0, 9.616, 0.68], [-3.846, 5.77, 0.68], [-1.923, 5.77, 2.04], [-1.923, 9.616, 2.04], [-5.77, 5.77, 2.04], [1.923, 5.77, 2.04], [-1.923, 1.923, 2.04], [-1.923, 7.693, 3.4], [-5.77, 3.846, 3.4], [-5.77, 7.693, 3.4], [1.923, 7.693, 3.4], [-1.923, 3.846, 3.4], [0.0, 3.846, 4.76], [0.0, 7.693, 4.76], [-3.846, 3.846, 4.76], [-3.846, 7.693, 4.76], [-3.846, 11.539, 4.76], [0.013, 5.771, 6.132], [-0.004, 9.623, 6.106], [-3.904, 5.767, 6.137], [-3.82, 9.599, 6.101], [-0.002, 1.934, 6.143], [-1.948, 1.978, 7.47], [-1.914, 9.566, 7.473], [-1.967, 5.76, 7.454], [1.98, 5.754, 7.469], [-5.807, 5.781, 7.57], [1.922, 7.728, 8.736], [-5.832, 3.764, 8.842], [-1.896, 3.903, 8.877], [-1.889, 7.644, 8.879], [-5.738, 7.741, 8.926], [0.106, 6.85, 9.908], [-3.891, 3.853, 10.126], [-0.164, 0.216, 10.222], [-0.056, 4.465, 10.255], [-2.843, 5.88, 10.357], [-3.769, 7.984, 10.4], [-2.736, 9.989, 10.631], [-1.459, 7.858, 11.233], [-5.811, 7.739, 11.318], [0.491, 2.025, 11.495], [-4.845, 5.679, 11.534], [0.935, 8.381, 11.755], [-4.65, 2.363, 11.863], [-4.633, 9.931, 11.918], [0.735, 5.988, 12.04], [-1.532, 5.741, 12.247], [-3.353, 4.209, 12.449], [-0.56, 3.71, 12.525], [-3.418, 6.99, 12.604], [-6.063, 4.116, 12.761], [-0.913, 0.85, 12.838], [-2.68, 9.311, 13.041], [-2.204, 2.63, 14.132], [1.175, 7.37, 14.26], [-1.561, 7.593, 14.338], [0.648, 4.809, 14.31], [0.537, 2.102, 14.277], [-1.925, 5.1, 14.34], [-4.428, 5.476, 14.328], [-4.87, 2.764, 14.426], [-4.314, 8.187, 14.431], [-3.81, 10.854, 14.456], [-1.146, 0.948, 15.758], [0.069, 8.916, 15.854], [-5.757, 7.012, 15.913], [-6.064, 4.385, 15.903], [2.286, 5.856, 15.957], [-2.642, 9.294, 15.94], [-0.728, 3.564, 15.989], [-0.372, 6.262, 16.013], [-3.414, 3.911, 16.017], [-3.067, 6.591, 16.056], [0.402, 1.997, 17.515], [-3.804, 10.901, 17.45], [-4.199, 8.163, 17.532], [-4.605, 5.479, 17.587], [-2.257, 2.368, 17.504], [1.209, 7.436, 17.47], [0.803, 4.694, 17.542], [-4.971, 2.781, 17.505], [-1.511, 7.803, 17.525], [-1.888, 5.085, 17.532], [-1.151, 0.85, 19.147], [2.355, 5.906, 19.027], [-5.759, 7.025, 19.163], [-6.148, 4.303, 19.13], [0.047, 8.921, 19.077], [-0.329, 6.277, 19.084], [-0.744, 3.542, 19.1], [-2.643, 9.336, 19.098], [-3.03, 6.638, 19.157], [-3.423, 3.906, 19.104], [0.38, 2.007, 20.687], [-3.844, 10.849, 20.696], [-4.194, 8.229, 20.66], [-4.585, 5.446, 20.699], [-2.296, 2.379, 20.724], [1.172, 7.416, 20.784], [0.791, 4.766, 20.691], [-4.943, 2.736, 20.696], [-1.446, 7.816, 20.742], [-1.848, 5.08, 20.682]]}, "structure_relaxed_in_r2scan": {"lattice_angstrom": [[3.846, 7.693, 0.0], [-7.693, 3.846, 0.0], [3.747, 1.895, 36.988]], "species": ["Ni", "Ni", "Ni", "Ni", "Ni", "Ni", "Ni", "Ni", "Ni", "Ni", "Ga", "Ga", "Ga", "Ni", "Ga", "Ga", "Ga", "Ga", "Ga", "Ga", "Ni", "Ni", "Ni", "Ni", "Ni", "Si", "Ni", "Ni", "Ga", "Ni", "Si", "Si", "Si", "Si", "Ni", "Ni", "Si", "Si", "Si", "Si", "Si", "Si", "Si", "Si", "Si", "Si", "Si", "Si", "Si", "Si", "Si", "Si", "Si", "Si", "Si", "Si", "Si", "Si", "Si", "Si", "Si", "Si", "Si", "Si", "Si", "Si", "Si", "Si", "Si", "Si", "Si", "Si", "Si", "Si", "Si", "Si", "Si", "Si", "Si", "Si", "Si", "Si", "Si", "Si", "Si", "Si", "Si", "Si", "Si", "Si", "Si", "Si", "Si", "Si", "Si", "Si", "Si", "Si", "Si", "Si", "Si", "Si", "Si", "Si", "Si", "Si", "Si", "Si", "Si", "Si", "Ni", "Si", "Ni", "Ni", "Ni", "Si", "Si", "Ga", "Si", "Si", "Ni", "Si", "Ni", "Ni", "Ni", "Ni", "Ni", "Ni", "Ga", "Ga", "Ga", "Ga", "Ga", "Ni", "Ga", "Ga", "Ga", "Ga", "Ni", "Ni", "Ni", "Ni", "Ni", "Ni", "Ni", "Ni", "Ni", "Ni", "Ga", "Ga", "Ga", "Ga", "Ga", "Ga", "Ga", "Ga", "Ga", "Ga", "Ni", "Ni", "Ni", "Ni", "Ni", "Ni", "Ni", "Ni", "Ni", "Ni", "Ga", "Ga", "Ga", "Ga", "Ga", "Ga", "Ga", "Ga", "Ga", "Ga"], "cartesian_positions_angstrom": [[-1.818, 1.315, -14.906], [-6.795, 4.745, -14.884], [1.666, 6.156, -14.842], [-3.311, 9.735, -14.81], [-1.34, 4.0, -14.623], [-4.076, 4.321, -14.64], [1.267, 3.598, -14.673], [-1.006, 6.678, -14.656], [-0.716, 9.282, -14.639], [-3.693, 7.18, -14.494], [-2.946, 2.694, -13.245], [-5.329, 5.914, -13.209], [0.739, 7.742, -13.273], [3.172, 7.429, -13.244], [-0.241, 2.205, -13.186], [-2.458, 5.585, -13.094], [-5.831, 3.268, -13.175], [0.178, 5.122, -13.039], [-4.831, 8.854, -13.0], [-2.079, 8.28, -12.793], [-3.974, 4.342, -11.85], [-3.882, 7.07, -11.778], [-1.417, 3.744, -11.719], [-1.731, 1.221, -11.404], [1.615, 6.374, -11.315], [-3.709, 11.31, -11.164], [-1.593, 10.005, -10.967], [-5.95, 5.2, -10.892], [-0.073, 7.96, -10.727], [-3.938, 9.252, -10.428], [-3.28, 2.753, -10.495], [0.005, 5.03, -10.413], [-0.022, 2.508, -10.33], [-3.725, 5.739, -10.027], [-2.227, 7.628, -9.929], [-5.776, 7.632, -9.894], [2.149, 5.882, -9.02], [-1.66, 5.701, -8.855], [-1.774, 2.001, -8.841], [-2.346, 9.659, -8.89], [-5.63, 5.673, -8.676], [1.905, 7.712, -7.539], [-1.917, 7.7, -7.535], [1.938, 3.896, -7.517], [-1.906, 3.875, -7.414], [-5.848, 3.755, -7.414], [-0.009, 7.707, -6.156], [-3.869, 3.835, -6.116], [-3.833, 7.687, -6.149], [-7.76, 3.845, -6.092], [0.034, 3.858, -6.114], [0.0, 9.616, -4.76], [-3.846, 5.77, -4.76], [-3.846, 9.616, -4.76], [0.0, 1.923, -4.76], [0.0, 5.77, -4.76], [1.923, 5.77, -3.4], [-1.923, 1.923, -3.4], [-1.923, 5.77, -3.4], [-1.923, 9.616, -3.4], [-5.77, 5.77, -3.4], [1.923, 7.693, -2.04], [-1.923, 3.846, -2.04], [-1.923, 7.693, -2.04], [-5.77, 3.846, -2.04], [-5.77, 7.693, -2.04], [-3.846, 7.693, -0.68], [-7.693, 3.846, -0.68], [0.0, 3.846, -0.68], [0.0, 7.693, -0.68], [-3.846, 3.846, -0.68], [-3.846, 9.616, 0.68], [0.0, 1.923, 0.68], [0.0, 5.77, 0.68], [0.0, 9.616, 0.68], [-3.846, 5.77, 0.68], [-1.923, 5.77, 2.04], [-1.923, 9.616, 2.04], [-5.77, 5.77, 2.04], [1.923, 5.77, 2.04], [-1.923, 1.923, 2.04], [-1.923, 7.693, 3.4], [-5.77, 3.846, 3.4], [-5.77, 7.693, 3.4], [1.923, 7.693, 3.4], [-1.923, 3.846, 3.4], [0.0, 3.846, 4.76], [0.0, 7.693, 4.76], [-3.846, 3.846, 4.76], [-3.846, 7.693, 4.76], [-3.846, 11.539, 4.76], [0.016, 5.772, 6.136], [-0.01, 9.627, 6.099], [-3.903, 5.766, 6.146], [-3.812, 9.6, 6.099], [0.005, 1.93, 6.14], [-1.948, 1.974, 7.449], [-1.909, 9.582, 7.479], [-1.959, 5.762, 7.467], [1.99, 5.746, 7.466], [-5.812, 5.773, 7.587], [1.894, 7.725, 8.726], [-5.838, 3.765, 8.874], [-1.871, 3.882, 8.862], [-1.904, 7.665, 8.873], [-5.724, 7.745, 8.943], [0.085, 6.841, 9.908], [-3.861, 3.883, 10.105], [-0.225, 0.28, 10.248], [-0.031, 4.479, 10.233], [-2.852, 5.915, 10.321], [-3.764, 8.039, 10.429], [-2.8, 10.069, 10.671], [-1.479, 7.89, 11.198], [-5.802, 7.776, 11.338], [0.526, 2.035, 11.524], [-4.83, 5.687, 11.554], [0.859, 8.368, 11.778], [-4.681, 2.411, 11.814], [-4.66, 9.937, 11.956], [0.728, 6.001, 12.097], [-1.549, 5.741, 12.214], [-3.358, 4.18, 12.465], [-0.552, 3.726, 12.522], [-3.394, 6.989, 12.622], [-6.054, 4.133, 12.786], [-0.924, 0.746, 12.749], [-2.646, 9.298, 13.035], [-2.202, 2.61, 14.145], [1.165, 7.366, 14.295], [-1.552, 7.578, 14.351], [0.672, 4.79, 14.323], [0.504, 2.082, 14.25], [-1.904, 5.076, 14.318], [-4.422, 5.472, 14.326], [-4.853, 2.782, 14.42], [-4.293, 8.188, 14.448], [-3.804, 10.84, 14.453], [-1.153, 0.943, 15.715], [0.064, 8.913, 15.834], [-5.758, 7.0, 15.864], [-6.073, 4.394, 15.863], [2.288, 5.851, 15.964], [-2.623, 9.304, 15.913], [-0.709, 3.544, 15.968], [-0.376, 6.248, 16.028], [-3.409, 3.913, 16.034], [-3.055, 6.572, 16.04], [0.411, 1.992, 17.509], [-3.8, 10.906, 17.43], [-4.199, 8.143, 17.514], [-4.618, 5.486, 17.577], [-2.25, 2.354, 17.491], [1.209, 7.437, 17.461], [0.818, 4.668, 17.536], [-4.968, 2.783, 17.496], [-1.515, 7.802, 17.519], [-1.883, 5.071, 17.527], [-1.156, 0.845, 19.148], [2.374, 5.907, 18.98], [-5.754, 7.026, 19.192], [-6.163, 4.297, 19.119], [0.045, 8.907, 19.062], [-0.322, 6.26, 19.052], [-0.74, 3.527, 19.081], [-2.641, 9.337, 19.065], [-3.031, 6.634, 19.162], [-3.424, 3.903, 19.079], [0.378, 2.004, 20.681], [-3.853, 10.839, 20.678], [-4.192, 8.236, 20.64], [-4.596, 5.436, 20.688], [-2.295, 2.37, 20.712], [1.171, 7.403, 20.766], [0.795, 4.77, 20.67], [-4.944, 2.722, 20.67], [-1.448, 7.805, 20.726], [-1.836, 5.072, 20.667]]}}], "notes_on_the_results": {"notes": ["the chemical potentials given are in the middle of the range that the two crystals allow; the search could add or remove atoms at those, as if from a reservoir, and the interface energy includes what that gained; had the two crystals been their only source, with pure elements left over, the same cells would give about 1.0 J/m², or less if those elements reacted in turn", "in 2 of its 3 cells the two crystals have mixed, so the interface isn't abrupt: the barrier there is that of the mixed layer found, and not of the contact's own crystal and face, and the interface energy includes the heat of that reaction, as far as this thin cell and short search let it go"]}, "run_times": ["structure search with the learned potential PET-MAD, 6 runs (107 to 211 atoms): 523 to 971 s each on 16 vCPUs (AMD EPYC, Intel Xeon).", "r²SCAN relaxation in our DFT code, 3 runs (147 to 178 atoms): 160 to 190 s each on 16 vCPUs (AMD EPYC).", "r²SCAN single point in our DFT code (147 atoms): 1,206 s on 16 vCPUs (Intel Xeon).", "r²SCAN single point in our DFT code, 2 runs (171 to 178 atoms): 223 to 276 s each on 16 vCPUs (AMD EPYC)."]}